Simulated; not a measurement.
{"material": "GaN/In₀.₁₂₅Al₀.₁₈₇₅Ga₀.₆₈₇₅N on GaN(10−10)", "family": "junctions of wurtzite nitrides and oxides", "design": {"substrate": "GaN", "face": "10-10", "first": "GaN", "second": "In0.125Al0.1875Ga0.6875N"}, "junction": "GaN/In₀.₁₂₅Al₀.₁₈₇₅Ga₀.₆₈₇₅N on GaN(10−10)", "substrate": "GaN", "face": "10-10", "method": "VASP 6.6.1, with our DFT code for larger cells. Each layer is strained to the substrate's lattice and relaxed in r²SCAN+rVV10. Its band edges are HSE06's, plus the shift that spin–orbit coupling gives the valence edge in r²SCAN. A superlattice of the two, relaxed in r²SCAN, lines them up. An alloy's conduction edge is the centre of its lowest unfolded valley. For the second layer, our DFT code then relaxed the small cell and several random ones of 256 atoms in r²SCAN+rVV10, under the same strain, and calculated their levels in HSE06. The random cells' mean edges take the place of the small cell's. They are lined up with that cell by the mean potential at their atoms. The two programs' energies are matched at the small cell's highest filled and lowest empty levels, and our DFT code's unfolded weights are scaled to match VASP's in the small cell. The superlattice, the spin–orbit shift and the structures that are shown are the small cell's.", "check_against_measurements": {"summary": "Against ten measured wurtzite junctions, all with GaN or ZnO as one side, changes in the barrier for holes were worse than predicting none. That comes from ScAlN on GaN, which missed a second-hand value (Jin et al., 2020, as quoted by Lonergan et al., 2026) by 0.79 eV. Our DFT code gives the same barrier within 0.01, and the cause is unchecked. Scandium was left out of these rules after that was seen. The other nine missed by 0.07 on average, where their measured barriers average only 0.11 and none is over 0.25, so they miss the bar too. Of four barriers for electrons, two came out at about half the measured value, and one at over twice it. Larger barriers are unchecked, and the gaps weren't scored.", "properties": {"barrier for electrons": {"bar": "missed, with only four measured junctions against the six needed, which were 0.18 eV off on barriers that average 0.33", "least_change_taken_as_resolved": "0.35 eV"}, "barrier for holes": {"bar": "missed, with an error in a change of 0.25 eV, or 0.09 without one junction with scandium, where predicting no change has 0.17 and the bar is half of that", "least_change_taken_as_resolved": "0.35 eV"}}, "failed": {"barrier for holes, counting one junction with scandium, which was then left out of the family": "an error in a change of 0.25 eV, against a bar of 0.09 and 0.17 for predicting no change"}}, "limits": "The atoms are at rest and the interfaces abrupt. Each layer is taken as coherent and uniform, whether or not it could be grown so. This method's gaps are mostly too small, by up to about 0.3 eV in cubic III–V compounds, 0.5 in cubic II–VI ones and 0.9 in ZnO, so it can close a narrow gap that is really open. In the second layer, the small cell lines indium up in a chain, which tends to lift and split its top valence levels. That is why the edges are from larger cells. The splitting and the structures that are shown, the superlattice's too, have the chain, and aren't the random alloy's. The random cells' standard errors are only from the scatter between them, and their edges aren't known to have converged with their size. The check against measurements was made without the larger cells, so it doesn't test that step.", "definition": "A barrier is the step in energy that a carrier meets in passing from the first layer into the second, as the mean of the superlattice's two interfaces. For electrons it is the second layer's conduction edge less the first's, and for holes the first layer's valence edge less the second's.", "barriers_eV": {"HSE06": {"electrons": -0.126, "holes": 0.024}, "HSE06 with spin–orbit coupling": {"electrons": -0.126, "holes": 0.027}}, "alignment_as_calculated": "of type II, with electrons in the second layer and holes in the first, whose edges lie 3.10 eV apart, though its smaller barrier is near enough to zero for the method's error to change the type", "first_layer": {"material": "GaN", "cell": "four atoms", "unstrained_a_by_Vegards_law_A": 3.182, "mean_strain_in_plane_percent": 0.0, "strain_along_growth_axis_percent": -0.0, "mean_tensile_stress_in_plane_GPa": 0.0, "mean_bond_lengths_A": {"Ga–N": 1.947}, "band_gap_eV": {"HSE06": 3.224, "HSE06 with spin–orbit coupling": 3.222}, "HSE06_valleys_above_conduction_edge_eV": {"Γ": [-0.0], "U": [2.18, 2.18, 2.18], "K": [3.11], "M": [3.15, 3.15, 3.15]}, "r2SCAN_splitting_of_top_two_valence_bands_eV": 0.004, "structure_before_relaxing": {"cell_A": [[5.181, 0.0, 0.0], [0.0, 3.182, 0.0], [0.0, -1.591, 2.756]], "symbols": ["Ga", "N", "Ga", "N"], "positions_A": [[1.295, 0.0, 1.837], [3.238, 0.0, 1.837], [3.886, 1.591, 0.919], [0.648, 1.591, 0.919]]}, "structure_after_relaxing": {"cell_A": [[5.181, 0.0, 0.0], [0.0, 3.182, 0.0], [0.0, -1.591, 2.756]], "symbols": ["Ga", "N", "Ga", "N"], "positions_A": [[1.291, 0.0, 1.837], [3.243, 0.0, 1.837], [3.881, 1.591, 0.919], [0.652, 1.591, 0.919]]}}, "second_layer": {"material": "In0.125Al0.1875Ga0.6875N", "cell": "one special quasirandom structure of 32 atoms, and 6 random cells of 256 for its edges", "unstrained_a_by_Vegards_law_A": 3.212, "mean_strain_in_plane_percent": -0.73, "strain_along_growth_axis_percent": 0.47, "mean_tensile_stress_in_plane_GPa": -3.3, "mean_bond_lengths_A": {"Al–N": 1.898, "Ga–N": 1.95, "In–N": 2.089}, "band_gap_eV": {"HSE06": 3.122, "HSE06 with spin–orbit coupling": 3.123}, "standard_errors_of_the_random_cells_mean_eV": {"valence_edge": 0.01, "conduction_edge": 0.004, "gap": 0.014}, "small_cells_HSE06_valleys_above_its_own_conduction_edge_eV": {"Γ": [0.0], "U": [2.15, 2.21, 2.15], "M": [2.97, 3.18, 2.94], "K": [3.03]}, "small_cells_r2SCAN_splitting_of_top_two_valence_bands_by_strain_and_its_low_symmetry_eV": 0.13, "small_cells_own_highest_level_above_the_valence_edge_eV": 0.099, "structure_before_relaxing": {"cell_A": [[10.362, 0.0, 0.0], [0.0, 6.364, 0.0], [0.0, -3.182, 5.588]], "symbols": ["Ga", "N", "Ga", "N", "Ga", "N", "Ga", "N", "Ga", "N", "Ga", "N", "Al", "N", "Ga", "N", "Al", "N", "Ga", "N", "Ga", "N", "Al", "N", "In", "N", "Ga", "N", "In", "N", "Ga", "N"], "positions_A": [[1.295, 0.0, 1.863], [3.238, 0.0, 1.863], [3.886, 1.591, 0.931], [0.648, 1.591, 0.931], [1.295, -1.591, 4.656], [3.238, -1.591, 4.656], [3.886, 0.0, 3.725], [0.648, 0.0, 3.725], [1.295, 3.182, 1.863], [3.238, 3.182, 1.863], [3.886, 4.773, 0.931], [0.648, 4.773, 0.931], [1.295, 1.591, 4.656], [3.238, 1.591, 4.656], [3.886, 3.182, 3.725], [0.648, 3.182, 3.725], [6.476, 0.0, 1.863], [8.419, 0.0, 1.863], [9.067, 1.591, 0.931], [5.829, 1.591, 0.931], [6.476, -1.591, 4.656], [8.419, -1.591, 4.656], [9.067, 0.0, 3.725], [5.829, 0.0, 3.725], [6.476, 3.182, 1.863], [8.419, 3.182, 1.863], [9.067, 4.773, 0.931], [5.829, 4.773, 0.931], [6.476, 1.591, 4.656], [8.419, 1.591, 4.656], [9.067, 3.182, 3.725], [5.829, 3.182, 3.725]]}, "structure_after_relaxing": {"cell_A": [[10.362, 0.0, 0.0], [0.0, 6.364, 0.0], [0.0, -3.182, 5.59]], "symbols": ["Ga", "N", "Ga", "N", "Ga", "N", "Ga", "N", "Ga", "N", "Ga", "N", "Al", "N", "Ga", "N", "Al", "N", "Ga", "N", "Ga", "N", "Al", "N", "In", "N", "Ga", "N", "In", "N", "Ga", "N"], "positions_A": [[1.282, 0.003, 1.874], [3.207, 0.011, 1.877], [3.864, 1.57, 0.92], [0.654, 1.578, 0.919], [1.282, -1.577, 4.661], [3.212, -1.573, 4.673], [3.852, -0.01, 3.712], [0.622, 0.023, 3.728], [1.29, 3.172, 1.857], [3.242, 3.168, 1.86], [3.809, 4.789, 0.929], [0.718, 4.779, 0.887], [1.273, 1.573, 4.651], [3.174, 1.57, 4.658], [3.79, 3.189, 3.74], [0.729, 3.153, 3.742], [6.454, -0.006, 1.862], [8.39, -0.006, 1.912], [9.076, 1.57, 0.923], [5.817, 1.464, 0.888], [6.461, -1.587, 4.654], [8.448, -1.556, 4.638], [9.09, -0.009, 3.711], [5.799, -0.086, 3.619], [6.475, 3.188, 1.879], [8.596, 3.189, 1.876], [9.14, 4.795, 0.939], [5.727, 4.91, 1.001], [6.493, 1.588, 4.671], [8.614, 1.56, 4.647], [9.152, 3.197, 3.736], [5.699, 3.281, 3.792]]}}, "superlattice_before_relaxing": {"cell_A": [[10.362, 0.0, 0.0], [0.0, 6.364, 0.0], [0.0, 0.0, 22.202]], "symbols": ["Ga", "N", "Ga", "N", "Ga", "N", "Ga", "N", "Ga", "N", "Ga", "N", "Ga", "N", "Ga", "N", "Ga", "N", "Ga", "N", "Ga", "N", "Ga", "N", "Ga", "N", "Ga", "N", "Ga", "N", "Ga", "N", "Ga", "N", "Ga", "N", "Ga", "N", "Ga", "N", "Ga", "N", "Ga", "N", "Ga", "N", "Ga", "N", "Ga", "N", "Ga", "N", "Ga", "N", "Ga", "N", "Ga", "N", "Ga", "N", "Ga", "N", "Ga", "N", "Ga", "N", "Ga", "N", "Ga", "N", "Ga", "N", "Ga", "N", "Ga", "N", "Al", "N", "Ga", "N", "Al", "N", "Ga", "N", "Ga", "N", "Al", "N", "In", "N", "Ga", "N", "In", "N", "Ga", "N", "Ga", "N", "Ga", "N", "Ga", "N", "Ga", "N", "Ga", "N", "Ga", "N", "Al", "N", "Ga", "N", "Al", "N", "Ga", "N", "Ga", "N", "Al", "N", "In", "N", "Ga", "N", "In", "N", "Ga", "N"], "positions_A": [[1.291, 0.0, 1.837], [3.243, -0.0, 1.837], [3.881, 1.591, 0.919], [0.652, 1.591, 0.919], [1.291, 4.773, 4.593], [3.243, 4.773, 4.593], [3.881, 6.364, 3.674], [0.652, 0.0, 3.674], [1.291, 3.182, 7.348], [3.243, 3.182, 7.348], [3.881, 4.773, 6.43], [0.652, 4.773, 6.43], [1.291, 1.591, 10.104], [3.243, 1.591, 10.104], [3.881, 3.182, 9.185], [0.652, 3.182, 9.186], [1.291, 3.182, 1.837], [3.243, 3.182, 1.837], [3.881, 4.773, 0.919], [0.652, 4.773, 0.919], [1.291, 1.591, 4.593], [3.243, 1.591, 4.593], [3.881, 3.182, 3.674], [0.652, 3.182, 3.674], [1.291, 0.0, 7.348], [3.243, -0.0, 7.348], [3.881, 1.591, 6.43], [0.652, 1.591, 6.43], [1.291, 4.773, 10.104], [3.243, 4.773, 10.104], [3.881, 6.364, 9.185], [0.652, -0.0, 9.186], [6.472, 0.0, 1.837], [8.424, -0.0, 1.837], [9.062, 1.591, 0.919], [5.833, 1.591, 0.919], [6.472, 4.773, 4.593], [8.424, 4.773, 4.593], [9.062, 6.364, 3.674], [5.833, 0.0, 3.674], [6.472, 3.182, 7.348], [8.424, 3.182, 7.348], [9.062, 4.773, 6.43], [5.833, 4.773, 6.43], [6.472, 1.591, 10.104], [8.424, 1.591, 10.104], [9.062, 3.182, 9.185], [5.833, 3.182, 9.186], [6.472, 3.182, 1.837], [8.424, 3.182, 1.837], [9.062, 4.773, 0.919], [5.833, 4.773, 0.919], [6.472, 1.591, 4.593], [8.424, 1.591, 4.593], [9.062, 3.182, 3.674], [5.833, 3.182, 3.674], [6.472, 0.0, 7.348], [8.424, -0.0, 7.348], [9.062, 1.591, 6.43], [5.833, 1.591, 6.43], [6.472, 4.773, 10.104], [8.424, 4.773, 10.104], [9.062, 6.364, 9.185], [5.833, -0.0, 9.186], [1.282, 0.003, 12.896], [3.207, 0.011, 12.9], [3.864, 1.57, 11.942], [0.654, 1.578, 11.941], [1.282, 4.787, 15.683], [3.212, 4.791, 15.696], [3.852, 6.354, 14.735], [0.622, 0.023, 14.751], [1.29, 3.172, 12.879], [3.242, 3.168, 12.883], [3.809, 4.789, 11.952], [0.718, 4.779, 11.909], [1.273, 1.573, 15.673], [3.174, 1.57, 15.68], [3.79, 3.189, 14.763], [0.729, 3.153, 14.764], [6.454, 6.358, 12.885], [8.39, 6.358, 12.934], [9.076, 1.57, 11.946], [5.817, 1.464, 11.91], [6.461, 4.777, 15.677], [8.448, 4.808, 15.661], [9.09, 6.355, 14.734], [5.799, 6.278, 14.642], [6.475, 3.188, 12.901], [8.596, 3.189, 12.899], [9.14, 4.795, 11.962], [5.727, 4.91, 12.024], [6.493, 1.588, 15.693], [8.614, 1.56, 15.67], [9.152, 3.197, 14.759], [5.699, 3.281, 14.814], [1.282, 3.185, 18.486], [3.207, 3.193, 18.489], [3.864, 4.752, 17.532], [0.654, 4.76, 17.531], [1.282, 1.605, 21.273], [3.212, 1.609, 21.285], [3.852, 3.172, 20.324], [0.622, 3.205, 20.34], [1.29, 6.354, 18.469], [3.242, 6.35, 18.472], [3.809, 1.607, 17.541], [0.718, 1.597, 17.499], [1.273, 4.755, 21.263], [3.174, 4.752, 21.27], [3.79, 0.007, 20.352], [0.729, 6.335, 20.354], [6.454, 3.176, 18.475], [8.39, 3.176, 18.524], [9.076, 4.752, 17.535], [5.817, 4.646, 17.5], [6.461, 1.595, 21.266], [8.448, 1.626, 21.25], [9.09, 3.173, 20.323], [5.799, 3.096, 20.231], [6.475, 0.006, 18.491], [8.596, 0.007, 18.488], [9.14, 1.613, 17.552], [5.727, 1.728, 17.613], [6.493, 4.77, 21.283], [8.614, 4.742, 21.259], [9.152, 0.015, 20.348], [5.699, 0.099, 20.404]]}, "superlattice_after_relaxing": {"cell_A": [[10.362, 0.0, 0.0], [0.0, 6.364, 0.0], [0.0, 0.0, 22.202]], "symbols": ["Ga", "N", "Ga", "N", "Ga", "N", "Ga", "N", "Ga", "N", "Ga", "N", "Ga", "N", "Ga", "N", "Ga", "N", "Ga", "N", "Ga", "N", "Ga", "N", "Ga", "N", "Ga", "N", "Ga", "N", "Ga", "N", "Ga", "N", "Ga", "N", "Ga", "N", "Ga", "N", "Ga", "N", "Ga", "N", "Ga", "N", "Ga", "N", "Ga", "N", "Ga", "N", "Ga", "N", "Ga", "N", "Ga", "N", "Ga", "N", "Ga", "N", "Ga", "N", "Ga", "N", "Ga", "N", "Ga", "N", "Ga", "N", "Ga", "N", "Ga", "N", "Al", "N", "Ga", "N", "Al", "N", "Ga", "N", "Ga", "N", "Al", "N", "In", "N", "Ga", "N", "In", "N", "Ga", "N", "Ga", "N", "Ga", "N", "Ga", "N", "Ga", "N", "Ga", "N", "Ga", "N", "Al", "N", "Ga", "N", "Al", "N", "Ga", "N", "Ga", "N", "Al", "N", "In", "N", "Ga", "N", "In", "N", "Ga", "N"], "positions_A": [[1.288, 0.008, 1.811], [3.234, 0.019, 1.833], [3.88, 1.602, 0.904], [0.637, 1.596, 0.892], [1.288, 4.776, 4.585], [3.24, 4.778, 4.592], [3.878, 6.371, 3.673], [0.648, 0.0, 3.654], [1.288, 3.183, 7.357], [3.241, 3.184, 7.357], [3.877, 4.774, 6.432], [0.651, 4.772, 6.427], [1.29, 1.586, 10.121], [3.238, 1.586, 10.113], [3.879, 3.181, 9.198], [0.649, 3.18, 9.201], [1.287, 3.18, 1.821], [3.229, 3.172, 1.846], [3.828, 4.772, 0.926], [0.7, 4.773, 0.854], [1.286, 1.592, 4.585], [3.235, 1.592, 4.598], [3.876, 3.182, 3.68], [0.649, 3.186, 3.661], [1.286, 0.0, 7.351], [3.235, 0.0, 7.349], [3.876, 1.592, 6.435], [0.652, 1.593, 6.428], [1.288, 4.775, 10.121], [3.234, 4.774, 10.108], [3.877, 6.363, 9.185], [0.649, -0.001, 9.193], [6.463, 0.024, 1.872], [8.424, 0.0, 1.806], [9.051, 1.603, 0.882], [5.842, 1.621, 0.929], [6.468, 4.778, 4.604], [8.423, 4.778, 4.589], [9.06, 6.368, 3.659], [5.832, 0.017, 3.706], [6.469, 3.182, 7.359], [8.424, 3.183, 7.364], [9.062, 4.773, 6.432], [5.831, 4.77, 6.435], [6.465, 1.561, 10.09], [8.423, 1.584, 10.139], [9.06, 3.18, 9.21], [5.835, 3.176, 9.199], [6.467, 3.18, 1.903], [8.425, 3.193, 1.824], [9.114, 4.771, 0.904], [5.761, 4.772, 1.098], [6.473, 1.595, 4.623], [8.426, 1.593, 4.592], [9.062, 3.185, 3.669], [5.827, 3.174, 3.722], [6.473, 0.001, 7.332], [8.426, 0.001, 7.354], [9.064, 1.594, 6.434], [5.828, 1.597, 6.444], [6.468, 4.796, 10.07], [8.426, 4.776, 10.135], [9.062, 6.364, 9.197], [5.826, 0.001, 9.14], [1.285, -0.001, 12.919], [3.215, -0.006, 12.902], [3.863, 1.562, 11.956], [0.669, 1.576, 11.966], [1.285, 4.783, 15.687], [3.217, 4.785, 15.695], [3.857, 6.346, 14.735], [0.627, 0.023, 14.767], [1.292, 3.176, 12.895], [3.254, 3.179, 12.876], [3.862, 4.793, 11.949], [0.67, 4.781, 11.972], [1.281, 1.572, 15.679], [3.184, 1.568, 15.676], [3.801, 3.187, 14.757], [0.732, 3.148, 14.776], [6.466, 6.338, 12.847], [8.389, 6.358, 12.962], [9.086, 1.559, 11.98], [5.804, 1.441, 11.902], [6.467, 4.768, 15.664], [8.452, 4.803, 15.662], [9.093, 6.351, 14.746], [5.799, 6.252, 14.605], [6.472, 3.195, 12.836], [8.588, 3.179, 12.914], [9.088, 4.796, 11.976], [5.798, 4.914, 11.859], [6.487, 1.574, 15.664], [8.608, 1.554, 15.671], [9.149, 3.19, 14.764], [5.714, 3.278, 14.77], [1.285, 3.186, 18.474], [3.21, 3.192, 18.478], [3.87, 4.752, 17.527], [0.657, 4.763, 17.53], [1.28, 1.612, 21.253], [3.215, 1.617, 21.275], [3.856, 3.176, 20.309], [0.624, 3.21, 20.322], [1.295, 6.356, 18.464], [3.254, 6.351, 18.474], [3.82, 1.605, 17.537], [0.719, 1.595, 17.498], [1.276, 4.754, 21.244], [3.183, 4.751, 21.268], [3.796, 0.008, 20.357], [0.732, 6.337, 20.345], [6.46, 3.176, 18.461], [8.392, 3.176, 18.505], [9.076, 4.755, 17.53], [5.823, 4.651, 17.493], [6.468, 1.627, 21.281], [8.448, 1.633, 21.214], [9.09, 3.176, 20.295], [5.8, 3.106, 20.217], [6.468, 0.002, 18.525], [8.589, 0.006, 18.482], [9.136, 1.609, 17.545], [5.74, 1.717, 17.601], [6.489, 4.745, 21.337], [8.604, 4.737, 21.227], [9.15, 0.012, 20.337], [5.71, 0.094, 20.466]]}, "run_times": ["r²SCAN+rVV10 relaxation of the 32-atom cell in our DFT code (32 atoms): 22 s on 16 vCPUs (AMD EPYC).", "HSE06 levels of the 32-atom cell in our DFT code (32 atoms): 22 s on 16 vCPUs (AMD EPYC).", "r²SCAN+rVV10 relaxation of a random cell of 256 atoms in our DFT code, 6 runs (256 atoms): 191 to 223 s each on 32 vCPUs (AMD EPYC, Intel Xeon).", "HSE06 levels of a random cell of 256 atoms in our DFT code, 6 runs (256 atoms): 14 to 19 s each on one H200."]}